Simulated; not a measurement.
{"formula": "AlMo4S8", "space_group": "F-43m", "property": "phonon spectrum", "method": {"name": "harmonic phonons by finite displacements in r²SCAN", "program": "The DFT code for the forces and phonopy 4.13 for the interpolation, with our own scripts for the force constants and sums", "known_error": "In our tests of r²SCAN on magnetic insulators, mostly with a U, the highest optical frequency at Γ, without any longitudinal shift, was typically 1% from the measured one and at worst 35% (17 crystals), and the entropy, which lacks the spins' part, up to 22% too low (4)."}, "notes": ["Those differ slightly, which adds to the error of any difference between the runs, and can by itself fail a check.", "The force constants are from frozen waves at 4 distinct wavevectors, on a superlattice that is at least 13 Å across.", "Its magnetic state has less symmetry than its space group, as has any distortion that comes with it, which can split modes, and where it makes two kinds of one named point, the softer is listed.", "The LO–TO splitting is from Born charges and ε∞ found by perturbation theory with PBEsol+U, on the crystal as relaxed in PBEsol+U, with a U of 4.38 eV on Mo, so the longitudinal modes and the highest frequency are less sure than the rest.", "The optical frequencies at Γ are without the shift of the longitudinal modes.", "The sums over the modes are given whether or not the crystal survives to each temperature, and leave out anharmonicity, thermal expansion and the spins' part.", "An instability between the calculated wavevectors could be missed, as could a weak one to a uniform strain.", "The Debye temperature is that of a Debye spectrum with the same mean frequency, and can lie far from the usual one, which rests on the sound waves.", "The dispersion's lines are in the reciprocal axes of the conventional cell, and run from Γ up to the wave that doubles the primitive cell. A point with * is interpolated, which is least sure for the lowest branches, and can make a real mode imaginary. At ζ = 0 the longitudinal modes have their shift for that direction. The moments make some equivalent directions unlike. Each line is only one of those, and its indices don't say which.", "The remaining notes are on the crystal's structure and ground state.", "r²SCAN can choose the wrong magnetic order, or give one to a crystal that really has none."], "caution": "The crystal's structure or ground state is in some doubt; see the notes after the results.", "values": {"has_imaginary_modes": false, "highest_frequency_cm-1": 483, "optical_frequencies_at_gamma_cm-1": [121, 122, 122, 156, 156, 188, 188, 189, 223, 223, 227, 238, 240, 240, 268, 268, 290, 296, 301, 301, 330, 333, 333, 355, 355, 357, 357, 361, 392, 435, 438, 438, 453, 465, 472, 472], "highest_longitudinal_frequency_at_gamma_cm-1": 474, "frequencies_at_zone_boundary_cm-1": {"L": [75, 75, 114, 114, 114, 131, 141, 141, 196, 196, 213, 216, 216, 219, 239, 255, 255, 272, 272, 272, 289, 289, 312, 322, 328, 328, 354, 354, 358, 361, 361, 369, 433, 433, 438, 455, 468, 468, 476], "X": [96, 96, 114, 118, 124, 130, 140, 164, 184, 187, 204, 207, 220, 234, 242, 251, 257, 265, 268, 281, 287, 290, 310, 319, 324, 332, 351, 353, 356, 360, 367, 368, 430, 431, 438, 457, 462, 469, 478]}, "dispersion_cm-1": {"(ζ, 0, 0)": {"ζ = 0": [0, 0, 0, 121, 122, 122, 156, 156, 188, 188, 189, 223, 223, 227, 238, 240, 240, 267, 267, 291, 297, 301, 306, 330, 333, 333, 355, 355, 357, 357, 361, 392, 436, 438, 446, 453, 465, 472, 473], "ζ = 1/2*": [57, 57, 91, 123, 123, 125, 147, 153, 188, 189, 201, 214, 214, 229, 243, 251, 252, 264, 265, 279, 294, 297, 312, 324, 329, 332, 353, 354, 356, 360, 366, 376, 433, 434, 443, 454, 464, 470, 477], "ζ = 1": [96, 96, 114, 118, 124, 130, 140, 164, 184, 187, 204, 207, 220, 234, 242, 251, 257, 265, 268, 281, 287, 290, 310, 319, 324, 332, 351, 353, 356, 360, 367, 368, 430, 431, 438, 457, 462, 469, 478]}, "(ζ, ζ, 0)": {"ζ = 0": [0, 0, 0, 121, 122, 122, 156, 156, 188, 188, 189, 223, 224, 227, 238, 240, 240, 267, 267, 290, 296, 301, 306, 330, 333, 333, 355, 355, 357, 357, 361, 392, 435, 438, 446, 453, 465, 472, 474], "ζ = 1/2*": [72, 80, 113, 116, 120, 129, 148, 153, 185, 193, 205, 208, 218, 221, 243, 250, 255, 264, 271, 273, 287, 297, 315, 322, 328, 330, 351, 354, 355, 360, 368, 370, 431, 434, 440, 455, 460, 468, 481], "ζ = 1": [96, 96, 114, 118, 124, 130, 140, 164, 184, 187, 204, 207, 220, 234, 242, 251, 257, 265, 268, 281, 287, 290, 310, 319, 324, 332, 351, 353, 356, 360, 367, 368, 430, 431, 438, 457, 462, 469, 478]}, "(ζ, ζ, ζ)": {"ζ = 0": [0, 0, 0, 121, 122, 122, 156, 156, 188, 188, 189, 223, 224, 227, 238, 240, 240, 267, 267, 290, 296, 301, 306, 330, 333, 333, 355, 355, 357, 357, 361, 392, 435, 438, 446, 453, 465, 472, 474], "ζ = 1/4*": [46, 47, 84, 119, 122, 124, 149, 153, 189, 190, 200, 215, 217, 224, 240, 248, 251, 268, 268, 276, 292, 298, 314, 326, 330, 331, 352, 354, 356, 358, 366, 380, 433, 436, 444, 454, 462, 469, 479], "ζ = 1/2": [76, 78, 111, 116, 118, 133, 142, 149, 191, 194, 207, 209, 216, 219, 240, 257, 261, 264, 267, 267, 289, 295, 316, 323, 328, 329, 351, 353, 356, 360, 369, 370, 431, 433, 440, 457, 460, 466, 483]}}, "density_of_states": {"bin_width_cm-1": 25, "percent_of_modes": [0, 0, 1, 3, 8, 5, 2, 5, 9, 5, 9, 7, 5, 5, 15, 0, 0, 8, 8, 2]}, "mean_frequency_cm-1": 280, "mean_frequency_by_element_cm-1": {"Al": 327, "Mo": 224, "S": 302}, "debye_temperature_of_the_mean_frequency_K": 537, "widest_gap_cm-1": 38, "branch_groups": [{"branches": 8, "range_cm-1": [0, 164], "kinetic_energy_percent": {"Mo": 62, "S": 36}}, {"branches": 18, "range_cm-1": [181, 333], "kinetic_energy_percent": {"S": 68, "Mo": 25}}, {"branches": 6, "range_cm-1": [350, 392], "kinetic_energy_percent": {"S": 71, "Mo": 29}}, {"branches": 7, "range_cm-1": [430, 483], "kinetic_energy_percent": {"S": 67, "Al": 22, "Mo": 11}}], "zero_point_energy_meV_per_atom": 52.1, "vibrational_free_energy_meV_per_atom": {"50 K": 52, "100 K": 50, "200 K": 40, "298 K": 22, "600 K": -75, "1000 K": -261}, "vibrational_entropy_J_per_K_mol_atoms": {"50 K": 1.1, "100 K": 5.0, "200 K": 14.4, "298 K": 22.2, "600 K": 38.1, "1000 K": 50.5}, "isochoric_heat_capacity_J_per_K_mol_atoms": {"50 K": 2.8, "100 K": 9.1, "200 K": 17.7, "298 K": 21.1, "600 K": 23.9, "1000 K": 24.6}, "isochoric_specific_heat_at_298_K_J_per_g_K": 0.412, "mean_on_site_force_constant_N_per_m": {"Al": 194, "Mo": 356, "S": 194}, "rms_displacement_along_one_axis_at_298_K_Å": {"Al": 0.075, "Mo": 0.064, "S": 0.075}, "rms_displacement_along_one_axis_at_0_K_Å": {"Al": 0.048, "Mo": 0.033, "S": 0.046}}, "structure": {"cell": {"a": 9.787}, "sites": [["Al", "4a", 0, 0, 0], ["Mo", "16e", 0.3984, 0.3984, 0.3984], ["S", "16e", 0.134, 0.134, 0.134], ["S", "16e", 0.6332, 0.6332, 0.6332]], "relaxed_in": "r²SCAN", "starting_structure": "a measured one from the Crystallography Open Database"}, "ground_state": {"method": "r²SCAN", "program": "dft", "energy_above_hull_meV_per_atom": 0, "magnetic_order": "ferromagnetic", "kind_of_order_is_decided_in_this_method": false}, "notes_on_the_results": {"notes": ["The zone's boundary is listed only where a wave doubles the cell. The softest mode there has 62% of its kinetic energy on Mo and 37% on S, and moves the atoms mostly across the wavevector. S moves furthest.", "The forces are those of its calculated ferromagnetic order at 0 K.", "The remaining notes are on the crystal's structure and ground state.", "The magnetic order is undecided, since the lowest states are too close to rank with confidence.", "A distortion to a lower symmetry strains the crystal by up to 1.2% and shifts atoms by up to 0.05 Å, which is averaged out in the structure that is given.", "In r²SCAN, a gap as narrow as this crystal's is often half the real one, or less."]}, "run_times": {"this_property": ["r²SCAN single point (13 atoms, 6×6×6 k-mesh, spin-polarised): 56 s on 4 vCPUs (AMD EPYC).", "r²SCAN single point, 76 runs (spin-polarised): from 29 s (13 atoms, 6×6×6 k-mesh) to 2.5 min (26 atoms, 108 k-points) on 16 vCPUs, summing to 86 min.", "PBEsol+U single point, 4 runs (13 atoms, spin-polarised): from 16 s (3×3×3 k-mesh, light settings) to 1.9 min (50 k-points) on 4 vCPUs (AMD EPYC), summing to 2.8 min.", "PBEsol+U relaxation, 2 runs (13 atoms, 50 k-points, spin-polarised): 34 s (12 steps) and 39 s (7 steps) on 4 vCPUs (AMD EPYC).", "PBEsol+U relaxation, 4 runs (13 atoms, spin-polarised): from 8 s (108 k-points, 2 steps) to 35 s (108 k-points, 10 steps) on 16 vCPUs (AMD EPYC), summing to 99 s.", "PBEsol+U single point, 7 runs (13 atoms, spin-polarised): from 8 s (3×3×3 k-mesh, light settings) to 39 s (6×6×6 k-mesh) on 4 vCPUs (AMD EPYC), summing to 2.3 min.", "PBEsol+U search for the lowest filling of the orbitals (13 atoms, 16 k-points, spin-polarised, light settings): 2.7 min on 4 vCPUs (AMD EPYC).", "PBEsol+U single point with band energies, 3 runs (13 atoms, 196 k-points, spin-polarised): from 17 s (bands at 15 k-points) to 36 s (bands at 157 k-points) on 16 vCPUs (AMD EPYC), summing to 74 s.", "PBEsol+U DFPT permittivity and Born charges with their ground state (13 atoms, 162 k-points, 240-point k-mesh for the field's response in a reduced basis, 600-point k-mesh for the sum of the electric susceptibility, spin-polarised): 5.8 min on 16 vCPUs (AMD EPYC).", "phonopy, phonon spectrum and thermal properties from given force constants (13 atoms): 3 s on 4 vCPUs (AMD EPYC).", "phonopy, phonon density of states from given force constants (13 atoms): 2 s on 4 vCPUs (AMD EPYC).", "phonopy, phonon dispersion from given force constants (13 atoms): 2 s on 4 vCPUs (AMD EPYC).", "Together these used 26 vCPU-hours."]}}